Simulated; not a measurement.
{"formula": "Ni4GeP", "space_group": "Pnma", "property": "orbital make-up of the electronic states", "method": {"name": "r²SCAN, with Löwdin's projections of the states", "program": "our DFT code", "known_error": "In our tests on 61 crystals, our DFT code and VASP agreed within 0.05 eV on a centre and 1 point on a share nine times in ten, but another choice of orbitals often changes a share by 10 to 60% of itself, and typically moves a centre by 0.1 eV, or by 0.3 for an early metal's d and 0.7 for a metal's p."}, "notes": ["Our DFT code projects the states on free atoms' orbitals, made orthogonal by Löwdin's method, and our own script averages over energy, so counts and shares are approximate.", "A shell's centre is the mean energy of the middle 80% of its filled states, over all its element's atoms, and its marks are the means around their 10% and 90% points. Its count includes its share of the bonds, so a formally empty shell has one too.", "Energies are from the Fermi level, and states are counted down to −12 eV, or −17 for Ge 4s, Ge 4p and P 3p. A shell may have gaps between its marks, so its centre is a mean and needn't be a level. Weight in a distant band can pull a mark far out, and the centre too.", "Densities of states are of both spins, and are converged to about 5%, except beside narrow peaks and in dips. Those at the Fermi level are averaged over about 0.1 eV, so beside a steep edge they take in its tail.", "The rest of the states lies in shells that aren't named, such as most elements' outer s, or in no orbital, as between the atoms. Most metals' empty p shells aren't projected on, so their neighbours' counts and shares take in part of that weight."], "structure": {"cell": {"a": 5.936, "b": 3.285, "c": 14.013}, "sites": [["Ni", "4c", 0.0061, 0.25, 0.0646], ["Ni", "4c", 0.0568, 0.25, 0.7929], ["Ni", "4c", 0.1251, 0.25, 0.3477], ["Ni", "4c", 0.1316, 0.25, 0.5492], ["Ge", "4c", 0.2519, 0.25, 0.1898], ["P", "4c", 0.2506, 0.25, 0.9407]], "relaxed_in": "r²SCAN", "starting_structure": "a calculated one from the Alexandria database"}, "values": {"filled_shells": {"Ni 3d": {"electrons_per_atom": 8.9, "centre_eV": -2.68, "lower_mark_eV": -4.8, "upper_mark_eV": -1.4}, "Ge 4s": {"electrons_per_atom": 1.5, "centre_eV": -10.17, "lower_mark_eV": -11.8, "upper_mark_eV": -5.2}, "Ge 4p": {"electrons_per_atom": 3.2, "centre_eV": -4.74, "lower_mark_eV": -7.7, "upper_mark_eV": -1.8}, "P 3p": {"electrons_per_atom": 3.8, "centre_eV": -6.39, "lower_mark_eV": -8.2, "upper_mark_eV": -2.8}}, "states_at_the_fermi_level_per_eV_per_atom": 0.4, "mean_states_per_eV_per_atom_in_ranges_from_the_fermi_level": {"−1.5 to 0 eV": 0.6, "−0.3 to 0 eV": 0.28, "0 to 0.3 eV": 0.55, "0 to 1.5 eV": 0.48}, "shares_at_the_fermi_level_percent": {"Ni 3d": 66, "Ge 4p": 12, "P 3p": 11, "Ge 4s": 3, "the rest": 8}, "states_at_the_fermi_level_per_eV_per_atom_of_its_element": {"Ni 3d": 0.4, "Ge 4s": 0.071, "Ge 4p": 0.28, "P 3p": 0.27}}, "ground_state": {"method": "r²SCAN", "program": "our DFT code", "energy_above_hull_meV_per_atom": 20, "magnetic_order": "none"}, "notes_on_the_results": {"notes": ["Within 1.5 eV of the Fermi level the density of states, per eV and atom and averaged over about 0.1 eV, is highest (2.06) at the lower end of that range. Within 1.5 eV of the Fermi level it is lowest (0.16) at −0.50 eV."]}, "run_times": {"this_property": ["Our DFT code, r²SCAN single point with density of states (24 atoms, 198 k-points, 1,100-point k-mesh for the density of states): 3.1 min on 16 vCPUs (Intel Xeon)."]}}